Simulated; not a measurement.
{"formula": "ZnHSe", "space_group": "C2/m", "property": "orbital make-up of the electronic states", "method": {"name": "r²SCAN+rVV10, with Löwdin's projections of the states", "program": "our DFT code", "known_error": "In our tests on 61 crystals, our DFT code and VASP agreed within 0.05 eV on a centre and 1 point on a share nine times in ten, but another choice of orbitals often changes a share by 10 to 60% of itself, and typically moves a centre by 0.1 eV, or by 0.3 for an early metal's d and 0.7 for a metal's p."}, "notes": ["Our DFT code projects the states on free atoms' orbitals, made orthogonal by Löwdin's method, and our own script averages over energy, so counts and shares are approximate.", "A shell's centre is the mean energy of the middle 80% of its filled states, over all its element's atoms, and its marks are the means around their 10% and 90% points. Its count includes its share of the bonds, so a formally empty shell has one too.", "In our tests against measurement (in arXiv:1505.05245 and arXiv:2007.11150), r²SCAN put the d states of Zn and Cd 1.6 to 3.2 eV too high.", "Energies are from the valence-band top, and states are counted down to −12 eV, or −17 for Zn 3d and Se 4p. A shell may have gaps between its marks, so its centre is a mean and needn't be a level. Weight in a distant band can pull a mark far out, and the centre too.", "The shares of the highest filled and the lowest empty state are means over any states that are degenerate with them. Those within 0.3 eV can differ, since a flatter band nearby can outweigh that state.", "These states are calculated without spin–orbit coupling, which would split Se 4p.", "The remaining notes are on the crystal's structure and ground state.", "The gap in r²SCAN+rVV10 is typically 20 to 30% too narrow, by our tests."], "caution": "Some of these results are doubtful; see the notes after them.", "structure": {"cell": {"a": 6.965, "b": 4.02, "c": 8.983, "beta": 103.94}, "sites": [["Zn", "4i", 0.1325, 0, 0.3917], ["H", "4i", 0.0509, 0, 0.9935], ["Se", "4i", 0.2271, 0, 0.6928]], "relaxed_in": "r²SCAN+rVV10", "starting_structure": "a calculated one from the Alexandria database"}, "values": {"filled_shells": {"Zn 3d": {"electrons_per_atom": 10.0, "centre_eV": -6.43, "lower_mark_eV": -6.7, "upper_mark_eV": -5.9}, "H 1s": {"electrons_per_atom": 1.0, "centre_eV": -5.03, "lower_mark_eV": -5.3, "upper_mark_eV": -4.3}, "Se 4p": {"electrons_per_atom": 5.1, "centre_eV": -2.2, "lower_mark_eV": -5.2, "upper_mark_eV": -0.6}}, "shares_within_0.3_eV_of_the_valence_band_top_percent": {"Se 4p": 91, "Zn 3d": 7, "the rest": 3}, "shares_within_0.3_eV_of_the_conduction_band_bottom_percent": {"Se 4p": 4, "the rest": 95}, "shares_of_the_highest_filled_state_percent": {"Se 4p": 91, "Zn 3d": 7, "the rest": 2}, "shares_of_the_lowest_empty_state_percent": {"the rest": 100}}, "ground_state": {"method": "r²SCAN+rVV10", "program": "our DFT code", "energy_above_hull_meV_per_atom": 105, "magnetic_order": "none"}, "notes_on_the_results": {"notes": ["The rest of the states lies in shells that aren't named, such as most elements' outer s, or in no orbital, as between the atoms. At the conduction-band bottom it is so large that the named shells are a poor description. Most metals' empty p shells aren't projected on, so their neighbours' counts and shares take in part of that weight.", "The remaining notes are on the crystal's structure and ground state.", "The crystal's relaxation began in space group P-1 with 6 atoms in the primitive cell, and ended within 0.03 Å of the higher symmetry of space group C2/m."]}, "run_times": {"this_property": ["Our DFT code, r²SCAN+rVV10 single point with density of states (6 atoms, 168 k-points, 1,792-point k-mesh for the density of states): 14 s on 16 vCPUs (AMD EPYC)."]}}